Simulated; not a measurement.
{"formula": "TiMoB2", "space_group": "Pmc2_1", "property": "relaxed structure and formation energy", "method": {"name": "r²SCAN", "program": "dft", "known_error": "On alloys and other crystals with few anions or none in our tests, it missed measured formation enthalpies by 0.05 eV per atom and volumes by 1.5% on average. Its competing phases and elements may have used any of our builds. Put on one zero, their energies agreed within 0.13 meV per atom in nine of ten, but about one magnetic run in fifty ended in another state."}, "notes": ["A learned potential took the relaxation's first steps, and DFT finished it. No distortion of lower symmetry was looked for, except any that an order of spins or orbitals brings, so the crystal may be unstable against one.", "The hull is built from a list of measured and predicted phases of these elements, in the same method. Most of those were relaxed by a learned potential and then loosely by DFT, which in a few left the potential's cell as it was.", "In our tests the cohesive energies of 22 transition metals missed by 0.4 eV per atom on average, and a compound carries its elements' errors in proportion.", "The states at the Fermi level are averaged over about 0.1 eV.", "A label such as B1 counts that element's sites, in the structure's order.", "The formation energy is relative to ω-Ti (lower in r²SCAN than its usual form), bcc Mo and α-rhombohedral B."], "values": {"formation_energy_eV_per_atom": -0.855, "energy_above_hull_meV_per_atom": 7, "cohesive_energy_eV_per_atom": 6.53, "band_gap_eV": 0.0, "states_at_fermi_level_per_eV_per_atom": 0.16, "unenhanced_sommerfeld_coefficient_mJ_per_K2_per_mol_of_atoms": 0.37, "density_g_per_cm3": 6.68, "volume_Å3_per_atom": 10.28, "magnetic_order": "none", "dimensions_of_bonding": 3, "is_polar": true, "nearest_neighbours_Å": {"B–B": 1.83, "Mo–B": 2.32, "Ti–B": 2.32}, "neighbours": {"Ti": "7 B at 2.32 to 2.49 Å, 6 Mo (2 at 2.79, 2 at 2.86 and 2 at 2.90 Å) and 4 Ti (2 at 3.08 and 2 at 3.18 Å)", "Mo": "7 B at 2.32 to 2.49 Å, 6 Ti (2 at 2.79, 2 at 2.86 and 2 at 2.90 Å) and 4 Mo (2 at 3.08 and 2 at 3.17 Å)", "B1": "2 B at 1.83 Å (114° apart), 3 Ti (1 at 2.32, 1 at 2.34 and 1 at 2.49 Å) and 4 Mo (2 at 2.32 and 2 at 2.33 Å)", "B2": "2 B at 1.83 Å (114° apart), 4 Ti (2 at 2.32 and 2 at 2.33 Å) and 3 Mo (1 at 2.33, 1 at 2.35 and 1 at 2.49 Å)"}, "lowest_mixture_of_other_formulas": [{"formula": "TiMo2B2", "space_group": "P4/mbm", "share_of_atoms": 0.625, "formation_energy_eV_per_atom": -0.684, "structure_is_from": "Alexandria"}, {"formula": "TiB2", "space_group": "P6/mmm", "share_of_atoms": 0.375, "formation_energy_eV_per_atom": -1.115, "structure_is_from": "the Materials Project"}], "energy_above_that_mixture_meV_per_atom": -9}, "structure": {"cell": {"a": 3.083, "b": 4.513, "c": 5.911}, "sites": [["Ti", "2a", 0, 0.1312, 0], ["Mo", "2b", 0.5, 0.3745, 0.3473], ["B", "2a", 0, 0.3487, 0.6401], ["B", "2b", 0.5, 0.1447, 0.7038]], "relaxed_in": "r²SCAN", "before_relaxation": {"source": "a calculated one from the Alexandria database", "space_group": "Pmc2_1", "cell": {"a": 3.094, "b": 4.53, "c": 5.934}, "sites": [["Ti", "2a", 0, 0.131, 0], ["Mo", "2b", 0.5, 0.3747, 0.3478], ["B", "2a", 0, 0.3478, 0.6408], ["B", "2b", 0.5, 0.1445, 0.7038]]}}, "notes_on_the_results": {"notes": ["The crystal lies 7 meV per atom above another structure of this formula, one from the Materials Project in space group Amm2. That structure has a formation energy of −0.862 eV per atom and 10.3 Å³ per atom, and is listed with 4 atoms in its primitive cell. On its own mesh of k-points, that structure's gap is zero in r²SCAN.", "No lower state came from starting with parallel spins.", "Its electrons could fill whole bands, but these overlap the next by at least 1.01 eV."]}, "run_times": {"relaxation_and_ground_state": ["The learned potential PET-MAD, first guess at the structure, which DFT may not use (8 atoms): 12 s on 4 vCPUs (AMD EPYC).", "r²SCAN single point, 5 runs (8 atoms): from 9 s (108 k-points, spin-polarised) to 21 s (1,056 k-points) on 4 vCPUs (AMD EPYC), summing to 72 s.", "r²SCAN relaxation, 2 runs (8 atoms): 8 s (432 k-points, 6 steps) and 9 s (1,056 k-points, 3 steps) on 16 vCPUs (AMD EPYC).", "r²SCAN single point with band energies (8 atoms, 540 k-points, bands at 420 k-points): 11 s on 16 vCPUs (AMD EPYC).", "Together these used 13 vCPU-minutes."]}}